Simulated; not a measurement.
{"material": "amorphous Ge₃₁Te₃₇Se₃₂", "family": "selector and phase-change alloys", "design": {"base": "Se", "second": "Ge", "second_percent": 31, "third": "Te", "third_percent": 37, "fourth": null, "fourth_percent": 0}, "nominal_atomic_percent": {"Ge": 31.0, "Se": 32.0, "Te": 37.0}, "method": "One cell of this glass, which learned potentials quenched from the melt and DFT then relaxed. One cell's values scatter about the glass's. The melts were cooled under a load, which was chosen to bring six trial glasses near their measured densities. So fast a quench leaves more disorder than a real glass has, and the composition may really crystallise or unmix. VASP then calculated the cells in r²SCAN+rVV10 at one k-point, without spin. A learned potential proposes how the ions follow a strain or a field, and directions in which it slides are pinned. That can leave one cell's modulus a fifth too high. The moduli are Voigt's averages, an upper bound. Neighbours are counted within 0.4 Å of the sum of their covalent radii but not across four-membered rings, and their means are over the atoms. The mean bond length averages each kind of bond's median. The formation energy is from the elements' crystals and molecules, with no correction. The electrons' responses are plain r²SCAN's. The spectrum is of independent electrons on a finer mesh, with the empty bands raised by HSE06's shift. Tauc's line is fitted where α is 100,000 to 400,000 per cm. The index is at 1550 nm, from that spectrum alone. The index leaves out the defects' absorption, below the Tauc gap or under 0.25 eV in r²SCAN. A nearly gapless cell's index can be a fifth from the others'.", "check_against_measurements": {"summary": "Against measurements on chalcogenide films and glasses, this method's mean error, and its root-mean-square error in a change, were: density 3% low and 4% (32 cases, and 1 with no value); Young's modulus 14% low and 20% (32 cases); index 7% high and 11% (18 cases); dielectric constant κ 4% high and 24% (8 cases, and 2 with no value); Tauc gap 22% low and 29% (27 cases). Over amorphous materials of all sorts, they were 1% high and 2% for 50 bond lengths, and 1% high and 13% for 53 coordination numbers. Between like materials the Tauc gap did no better than predicting no change. There were too few cases to judge dielectric constant κ. No formation energy or thermal conductivity was compared.", "properties": {"density": {"bar": "met", "least_change_taken_as_resolved": "10%"}, "Young's modulus": {"bar": "missed, with an error in a change of 20%, against a bar of 13% and 44% for predicting no change", "least_change_taken_as_resolved": "22%"}, "refractive index": {"bar": "missed, with an error in a change of 11%, against a bar of 3.5% and 22% for predicting no change", "least_change_taken_as_resolved": "13%"}, "mean bond length": {"bar": "missed, with an error in a change of 2.7% among films, against a bar of 2% and 22% for predicting no change", "least_change_taken_as_resolved": "4%"}, "mean coordination number": {"bar": "missed, with an error in a change of 13% (15% among films), against a bar of 10% and 69% for predicting no change", "least_change_taken_as_resolved": "17%"}}, "failed": {"Tauc gap, between like materials": "an error in a change of 29%, against a bar of 9% and 24% for predicting no change"}}, "atoms_in_the_cell": {"Ge": 31, "Se": 32, "Te": 37}, "density_g_per_cm3": 5.016, "youngs_modulus_gpa": 21.793, "mean_coordination": 2.64, "mean_bond_length_angstrom": 2.537, "formation_energy_ev_per_atom": -0.062, "static_dielectric_constant": 21.478, "refractive_index": 3.482, "tauc_gap_ev": 0.772, "bulk_modulus_gpa": 16.572, "shear_modulus_gpa": 8.507, "electronic_dielectric_constant": 10.872, "hse06_gap_between_levels_at_gamma_ev": 1.085, "failures": [], "structure_from_the_learned_potential": {"cubic_cell_side_angstrom": 14.624, "positions_angstrom": {"Ge": [[7.036, 1.38, 3.387], [0.258, 11.903, 5.126], [6.436, 9.992, 9.14], [0.35, 5.615, 0.255], [6.62, 0.882, 8.607], [11.269, 6.374, 0.762], [1.674, 11.853, 12.235], [0.491, 13.597, 0.864], [4.832, 14.329, 12.36], [7.23, 4.033, 10.415], [5.147, 8.798, 1.715], [4.191, 2.118, 1.26], [13.391, 1.399, 1.863], [1.633, 7.294, 8.448], [12.443, 0.565, 9.33], [13.823, 4.921, 9.437], [4.635, 1.626, 5.386], [12.448, 8.268, 14.217], [9.64, 9.172, 5.6], [13.688, 2.718, 12.929], [6.368, 10.728, 4.863], [7.785, 10.104, 11.966], [3.972, 4.789, 1.045], [11.957, 11.863, 6.948], [9.426, 7.033, 12.345], [11.65, 5.846, 5.796], [4.99, 3.772, 12.454], [10.705, 3.727, 9.929], [12.915, 9.108, 4.527], [1.069, 1.152, 4.708], [4.272, 8.681, 6.413]], "Se": [[9.623, 11.178, 6.839], [8.121, 2.782, 8.615], [12.474, 4.742, 11.381], [13.53, 6.821, 4.721], [1.944, 5.701, 2.009], [7.423, 8.018, 13.135], [6.552, 3.01, 5.086], [7.358, 8.595, 5.246], [13.267, 9.876, 6.758], [7.342, 3.431, 12.705], [12.735, 13.158, 5.155], [8.745, 9.917, 9.781], [10.814, 9.662, 3.623], [12.826, 13.719, 1.833], [0.087, 7.744, 13.855], [13.908, 7.209, 8.866], [10.077, 5.196, 13.679], [1.922, 9.06, 6.909], [3.796, 1.825, 13.24], [13.708, 2.323, 4.016], [5.307, 14.436, 3.972], [10.35, 7.392, 7.037], [1.105, 3.659, 9.688], [3.717, 8.94, 14.443], [0.692, 1.432, 0.483], [6.729, 2.195, 1.201], [4.107, 5.7, 13.426], [1.003, 4.248, 13.085], [4.887, 4.191, 10.122], [13.037, 5.027, 1.606], [5.612, 10.752, 11.28], [2.794, 2.804, 4.421]], "Te": [[10.009, 1.053, 6.177], [2.33, 11.211, 0.117], [8.003, 13.856, 14.396], [11.358, 8.714, 11.884], [1.758, 13.608, 3.496], [6.375, 5.685, 7.031], [4.102, 6.088, 5.469], [5.582, 11.687, 7.255], [5.319, 7.575, 8.922], [7.659, 12.033, 2.997], [12.195, 12.494, 9.444], [11.463, 2.547, 0.515], [5.813, 6.311, 2.187], [9.53, 0.582, 3.512], [3.192, 13.273, 10.656], [0.724, 0.753, 7.299], [8.022, 13.924, 7.076], [4.031, 10.114, 3.724], [2.341, 4.974, 7.438], [7.564, 9.842, 1.319], [5.384, 12.911, 14.479], [10.47, 1.089, 11.202], [12.361, 3.88, 7.452], [2.593, 8.05, 10.792], [1.464, 12.755, 7.392], [14.066, 13.161, 12.65], [14.458, 10.082, 2.625], [4.127, 1.15, 7.894], [9.46, 6.43, 2.658], [11.22, 0.099, 13.739], [9.473, 11.721, 13.209], [7.018, 14.546, 11.013], [0.591, 9.962, 10.837], [12.427, 10.579, 0.749], [10.289, 4.314, 4.134], [0.024, 0.768, 11.004], [8.857, 6.061, 9.962]]}}, "structure_relaxed_by_dft": {"cubic_cell_side_angstrom": 14.651, "positions_angstrom": {"Ge": [[7.086, 1.342, 3.539], [0.298, 11.89, 5.174], [6.461, 9.986, 9.165], [0.524, 5.614, 0.173], [6.485, 0.905, 8.688], [11.508, 6.235, 0.596], [1.579, 11.907, 12.207], [0.551, 13.719, 0.857], [4.822, 14.368, 12.476], [7.195, 4.017, 10.469], [5.114, 8.863, 1.695], [4.308, 2.111, 1.35], [13.186, 1.371, 1.906], [1.616, 7.345, 8.398], [12.452, 0.728, 9.362], [13.882, 4.951, 9.34], [4.534, 1.633, 5.435], [12.592, 8.191, 14.151], [9.709, 9.193, 5.59], [13.643, 2.895, 13.053], [6.462, 10.774, 4.852], [7.859, 10.044, 11.972], [4.082, 4.79, 1.139], [11.997, 11.932, 6.943], [9.52, 6.926, 12.324], [11.802, 5.852, 5.667], [4.958, 3.778, 12.552], [10.794, 3.656, 9.818], [12.929, 9.226, 4.465], [0.979, 1.19, 4.677], [4.296, 8.768, 6.5]], "Se": [[9.683, 11.185, 6.856], [8.0, 2.786, 8.627], [12.514, 4.722, 11.267], [13.575, 6.929, 4.533], [2.008, 5.654, 2.034], [7.545, 7.945, 13.145], [6.454, 3.023, 5.143], [7.428, 8.608, 5.286], [13.239, 9.886, 6.756], [7.309, 3.421, 12.757], [12.807, 13.188, 5.142], [8.778, 9.85, 9.765], [10.805, 9.762, 3.584], [12.906, 13.67, 1.816], [0.262, 7.835, 14.005], [13.902, 7.24, 8.742], [10.166, 5.061, 13.632], [1.931, 9.149, 6.894], [3.769, 1.841, 13.407], [13.577, 2.292, 4.056], [5.313, 14.449, 4.085], [10.373, 7.295, 6.902], [1.145, 3.698, 9.624], [3.688, 9.014, 14.444], [0.514, 1.589, 0.614], [6.856, 2.088, 1.303], [4.164, 5.717, 13.562], [1.037, 4.299, 12.938], [4.841, 4.234, 10.234], [13.255, 4.855, 1.37], [5.674, 10.704, 11.319], [2.733, 2.829, 4.392]], "Te": [[9.972, 0.934, 6.486], [2.348, 11.362, 0.073], [8.085, 13.797, 14.464], [11.45, 8.6, 11.814], [1.749, 13.668, 3.548], [6.287, 5.697, 7.004], [4.084, 6.214, 5.39], [5.512, 11.619, 7.256], [5.345, 7.561, 8.909], [7.662, 12.096, 2.893], [12.049, 12.701, 9.423], [10.901, 2.215, 0.887], [5.912, 6.418, 2.162], [9.528, 0.44, 3.837], [3.203, 13.325, 10.731], [0.671, 0.795, 7.258], [8.004, 13.86, 7.425], [4.09, 10.188, 3.742], [2.311, 5.036, 7.336], [7.58, 9.792, 1.363], [5.443, 12.924, 14.575], [10.458, 1.201, 11.276], [12.513, 3.895, 7.31], [2.472, 8.027, 10.806], [1.396, 12.811, 7.488], [14.059, 13.352, 12.683], [14.507, 10.186, 2.569], [3.986, 1.208, 7.951], [9.744, 6.475, 2.529], [11.325, 0.131, 13.74], [9.514, 11.684, 13.204], [6.968, 14.555, 11.064], [0.486, 9.957, 10.866], [12.49, 10.502, 0.687], [10.415, 4.318, 4.015], [14.636, 1.038, 11.118], [8.907, 5.955, 9.942]]}}, "run_times": ["melt and quench on a learned NEP in LAMMPS, and an anneal on PET-MAD-S 1.6, 6 runs (100 atoms): 683 to 1,074 s each on 4 vCPUs (AMD EPYC, Intel Xeon).", "r²SCAN+rVV10 relaxation in VASP, 6 runs (100 atoms): 460 to 1,414 s each on 16 vCPUs (AMD EPYC, Intel Xeon).", "r²SCAN response to a field in VASP, with no result, 2 runs: 70 to 4,857 s each on 16 vCPUs (AMD EPYC, Intel Xeon).", "r²SCAN+rVV10 elastic constants in VASP, 6 runs (100 atoms): 889 to 1,497 s each on 16 vCPUs (AMD EPYC, Intel Xeon).", "HSE06 levels in VASP, 4 runs (100 atoms): 151 to 220 s each on 16 vCPUs (AMD EPYC, Intel Xeon).", "r²SCAN optical spectrum in VASP, 4 runs (100 atoms): 332 to 620 s each on 16 vCPUs (AMD EPYC, Intel Xeon).", "r²SCAN response to a field in VASP, 2 runs (100 atoms): 1,264 to 1,466 s each on 16 vCPUs (Intel Xeon).", "r²SCAN+rVV10 force constants in VASP, 2 runs (100 atoms): 561 to 608 s each on 16 vCPUs (AMD EPYC, Intel Xeon)."]}